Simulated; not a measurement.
{"formula": "LaZnSb", "space_group": "P3m1", "property": "Mössbauer parameters", "of": {"nucleus": "121Sb"}, "method": {"name": "r²SCAN+rVV10", "program": "dft", "known_error": "In our tests its isomer shifts missed 16 measured ones by 0.5 mm/s on average, and its quadrupole couplings missed 83 measured ones of various elements, three of them Sb's, by 10% in the median."}, "notes": ["The parameters are for atoms at rest. Velocities are for the γ ray of 37.13 keV. The coupling is eQVzz, for the ground level's tabulated quadrupole moment Q of −543 mb (Stone, IAEA, INDC(NDS)-0833, 2021).", "The isomer shift is against InSb, from the density at the nucleus by a straight line that is fitted to the measured shifts of 16 sites. In our tests that line put InSb itself at +0.47 mm/s, and not at zero. How well it ranks similar crystals hasn't been tested.", "Spin–orbit coupling is left out, which can move the gradients at and beside Sb. In our tests it moved some heavy elements' by next to nothing, and Bi's in Bi₂Se₃ by over half."], "caution": "The crystal's structure or ground state is in some doubt; see the notes after the results.", "structure": {"cell": {"a": 4.454, "c": 4.571}, "sites": [["La", "1a", 0, 0, 0], ["Zn", "1b", "1/3", "2/3", 0.3517], ["Sb", "1c", "2/3", "1/3", 0.5347]], "relaxed_in": "r²SCAN+rVV10", "starting_structure": "a calculated one from the Alexandria database"}, "values": {"sites": {"Sb": {"isomer_shift_mm_per_s": 1.48, "quadrupole_coupling_mm_per_s": 3.38, "Vzz_1e21_V_per_m2": -7.72, "asymmetry": 0, "Vzz_axis": "along c"}}}, "ground_state": {"method": "r²SCAN+rVV10", "program": "dft", "energy_above_hull_meV_per_atom": 123, "magnetic_order": "none"}, "notes_on_the_results": {"notes": ["By Löwdin's projections, Sb's valence shell holds 1.61 s and 4.07 p electrons, of which the p orbital along the axis of Vzz holds 1.35 electrons, and the two across it 1.36 each on average. These counts move charge from anions to cations, so they compare only between sites with like neighbours, and to about 0.03 electron. In our tests an imbalance of under 0.2 electron followed the gradient poorly. In a few test crystals an s electron was worth about −19 mm/s of shift, and a p electron +1.", "The remaining notes are on the crystal's structure and ground state.", "The ground state's bands, in r²SCAN+rVV10, touch or overlap only slightly, and that functional can close a real gap."]}, "run_times": {"this_property": ["r²SCAN+rVV10 single point with electric field gradients (3 atoms, 25×25×25 k-mesh): 16 s on 16 vCPUs (AMD EPYC).", "r²SCAN+rVV10 single point with electric field gradients (3 atoms, 4,860 k-points): 66 s on 4 vCPUs (Intel Xeon).", "r²SCAN+rVV10 single point (3 atoms, 15×15×15 k-mesh): 66 s on 4 vCPUs (Intel Xeon).", "Together these used 13 vCPU-minutes."]}}